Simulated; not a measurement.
{"formula": "La3MgO", "space_group": "Pm-3m", "property": "surface energy and work function", "of": {"face": "(1 1 1)", "terminations": ["La3Mg, with O at 1.47 Å beneath it as cut", "O, with La3Mg at 1.47 Å beneath it as cut"]}, "method": {"name": "r²SCAN+rVV10 on a slab", "program": "dft", "known_error": "In our r²SCAN tests, work functions were 0.2 eV too low on average and up to 0.7 (37 faces of 16 crystals), and five elements' mean surface energies within 21% of measurement; compounds' are untested."}, "notes": ["The surface stress is rough: in our test on one face of a metal, it went from 0.8 to 1.9 N/m with the mesh and the thickness.", "The cut breaks 13.3 La–La (3.61 Å), 13.3 La–Mg (3.61 Å) and 6.7 La–O (2.55 Å) bonds per nm², for the two new faces together.", "The slab's two sides differ, so its energy and stress are their means, and any pair of numbers is in the order of the terminations.", "The slab is bare and stoichiometric. A learned potential (PET-OMat) chose its cut and starting positions, from which r²SCAN+rVV10 relaxed it, with its middle held. A reconstruction may have been missed, and no other thickness was tried."], "structure": {"cell": {"a": 5.1}, "sites": [["La", "3c", 0, 0.5, 0.5], ["Mg", "1a", 0, 0, 0], ["O", "1b", 0.5, 0.5, 0.5]], "relaxed_in": "r²SCAN+rVV10", "starting_structure": "a calculated one from the Alexandria database", "slab": {"atoms": 25, "thickness_A": 14.7, "surface_cell": {"a": 7.21, "b": 7.21, "gamma": 60.0}}}, "values": {"mean_surface_energy_J_per_m2": 1.1, "work_function_eV": [3.15, 3.41], "mean_tensile_surface_stress_averaged_over_directions_N_per_m": 0.0, "outer_atoms_move_out_from_slab_middle_A": [{"La": 0.05, "Mg": -0.09}, {"O": -0.56}]}, "ground_state": {"method": "r²SCAN+rVV10", "program": "dft", "energy_above_hull_meV_per_atom": 0, "magnetic_order": "none"}, "notes_on_the_results": {"notes": ["Another cut of this face gives 1.1 J/m²."]}, "run_times": {"this_property": ["The learned potential PET-OMat, first guess at the structure, which DFT may not use (5 atoms): 9 s on 4 vCPUs (AMD EPYC).", "The learned potential PET-OMat, screening and relaxations of candidate slabs, 3 runs (at most 112 atoms): from 24 s (1 face) to 1.9 min (7 faces) on 16 vCPUs, summing to 3.5 min.", "r²SCAN+rVV10 relaxation in a fixed cell (15 atoms, 64 k-points, cell with vacuum, 5 steps): 57 s on 4 vCPUs (Intel Xeon 6975P-C).", "r²SCAN+rVV10 single point, 4 runs: from 10 s (5 atoms, 1,573 k-points) to 3.5 min (15 atoms, 121 k-points, cell with vacuum) on 4 vCPUs, summing to 8.0 min.", "r²SCAN+rVV10 relaxation in a fixed cell, 4 runs (cell with vacuum): from 33 s (25 atoms, 25 k-points, 4 steps) to 1.7 min (40 atoms, 20 k-points, 6 steps) on 16 vCPUs (AMD EPYC), summing to 4.0 min.", "r²SCAN+rVV10 single point, 4 runs (cell with vacuum): from 30 s (25 atoms, 64 k-points) to 1.7 min (50 atoms, 40 k-points) on 16 vCPUs (AMD EPYC), summing to 4.5 min.", "r²SCAN+rVV10 single point, 2 runs (5 atoms): 34 s (1,472 k-points) and 37 s (1,584 k-points) on 4 vCPUs (AMD EPYC).", "Together these used 3.9 vCPU-hours.", "These runs were for 5 cuts of its faces together."]}}